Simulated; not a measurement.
{"formula": "Mo2MnFe3", "space_group": "P6_3/mmc", "property": "magnetic ground state among collinear orders", "method": {"name": "r²SCAN", "program": "dft", "known_error": "On metals of V to Ni other than oxides and halides in our tests, it told rightly whether a magnet has a net moment or is an antiferromagnet in 82 of 96, made strong magnets' net moments 14% too large on average, and gave moments to 13 of 22 that have no magnetic order. Its competing phases and elements may have used any of our builds. Put on one zero, their energies agreed within 0.13 meV per atom in nine of ten, but about one magnetic run in fifty ended in another state."}, "notes": ["The moments are spins alone, and a site's is that within a sphere whose radius is about 0.4 of its atom's shortest bond.", "The polarisation is averaged over about 0.1 eV.", "Moments that are too large can reverse the polarisation's sign, as they do in iron.", "r²SCAN puts the magnetic metals Cr, Fe and Co too low in energy beside many of their compounds, so one that has been made can seem unstable, most of all where that element is among its competing phases.", "In our tests r²SCAN made most magnetic metals' net moments too large, a few by over half. A weak moment can be several times too large, and even a large one may not be real."], "caution": "Some of these results are doubtful; see the notes after them.", "values": {"magnetic_order": "ferrimagnetic", "kind_of_order_is_decided_in_this_method": false, "net_moment_μB_per_formula_unit": 3.43, "magnetisation_T": 0.51, "site_moments_μB": {"Mo": 0.04, "Mn": 2.92, "Fe": [2.62, -2.35]}, "spin_polarisation_at_fermi_level_percent": 19, "list_of_orders": [{"order": "Fe opposed to Mn (spins opposed in none of the Fe–Fe pairs at 2.27 Å, all of the Fe–Mn pairs at 2.43 Å, none of the Mn–Mn pairs at 3.97 Å and none of the Fe–Fe pairs at 4.21 Å) (1.9 μB on Fe)", "energy_meV_per_magnetic_atom": 0}, {"order": "spins opposed in none of the Fe–Fe pairs at 2.27 Å, half of the Fe–Mn pairs at 2.43 Å, all of the Mn–Mn pairs at 3.97 Å and all of the Fe–Fe pairs at 4.21 Å", "energy_meV_per_magnetic_atom": 19.4}, {"order": "the ground state's order (spins opposed in none of the Fe–Fe pairs at 2.27 Å, half of the Fe–Mn pairs at 2.43 Å, none of the Mn–Mn pairs at 3.97 Å and all of the Fe–Fe pairs at 4.21 Å)", "energy_meV_per_magnetic_atom": 22}]}, "structure": {"cell": {"a": 4.749, "c": 7.993}, "sites": [["Mo", "4f", "1/3", "2/3", 0.0619], ["Mn", "2a", 0, 0, 0], ["Fe", "6h", 0.8296, 0.6592, 0.25]], "relaxed_in": "r²SCAN", "starting_structure": "a calculated one from the Open Quantum Materials Database"}, "ground_state": {"method": "r²SCAN", "program": "dft", "energy_above_hull_meV_per_atom": 144}, "notes_on_the_results": {"notes": ["By their coarse meshes of k-points, the list's energies can be several meV off.", "The magnetic order is undecided, since the lowest states are too close to rank with confidence. One of them has opposed spins and no net moment, and the values are for another. Spins are parallel out to 2.32 Å, and opposed in half of the Fe–Mn pairs at 2.44 Å.", "This is the lowest state found from 29 collinear starts. The list's distances and energies, per Mn or Fe atom, are from rougher runs with fewer k-points, on the structure relaxed from parallel spins. With the two compared states relaxed and with the full k-points, this state lies 7.6 meV per Mn or Fe atom below the state that parallel spins led to. The order that is lowest in the list ends 7.6 meV per Mn or Fe atom above this one. Some spins of a parallel start turned over by themselves, so there is no relaxed parallel state to compare with. The list leaves out further states, from +54 up.", "By our own fit to the orders' energies, the couplings compete. So a non-collinear order, which this search leaves out, may be lower.", "In its magnetic order, a distortion shifts atoms by up to 0.06 Å, which is averaged out in the structure that is given."]}}